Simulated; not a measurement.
{"formula": "K3MnH5", "space_group": "I4/mcm", "property": "effective masses", "method": {"name": "r²SCAN without spin–orbit coupling or phonons, as the bare bands' conductivity masses, averaged over each edge's carriers at 300 K", "program": "The DFT code and BoltzTraP2 26.3.1", "known_error": "We have no test on magnets or on bands as narrow as its electrons' and holes', whose masses depend strongly on the functional, and whose real carriers often hop as small polarons."}, "notes": ["A carrier's mass is the harmonic mean over directions.", "The distance to the next band is the least at one k-point, among the states within 0.1 eV of the edge.", "The moments are held in their order, which a real crystal may have lost at 300 K. Another order, even of nearly the same energy, can halve or double a heavy mass.", "Coordinates of k are in the reciprocal axes of the conventional cell.", "The remaining notes are on the crystal's structure and ground state.", "r²SCAN can choose the wrong magnetic order, or give one to a crystal that really has none."], "caution": "Some of these results are doubtful; see the notes after them.", "values": {"electron_mass_mₑ": 4.3, "electron_masses_by_direction_mₑ": {"in the ab plane": 4.7, "along c": 3.7}, "electron_density_of_states_mass_mₑ": 3.6, "effective_density_of_conduction_states_at_300_K_per_cm3": 1.7e+20, "conduction_bottom_at": "Γ", "distance_to_the_next_conduction_band_of_its_spin_eV": 0.01, "hole_mass_mₑ": 16, "hole_masses_by_direction_mₑ": {"in the ab plane": 14, "along c": 19}, "hole_density_of_states_mass_mₑ": 26, "effective_density_of_valence_states_at_300_K_per_cm3": 3.4e+21, "valence_top_at": "zone-boundary point k = (0.5, 0.5, 0)", "distance_to_the_next_valence_band_of_its_spin_eV": 0.0}, "structure": {"cell": {"a": 7.532, "c": 11.615}, "sites": [["K", "4a", 0, 0, 0.25], ["K", "8h", 0.182, 0.682, 0], ["Mn", "4b", 0, 0.5, 0.25], ["H", "4c", 0, 0, 0], ["H", "16l", 0.1297, 0.6297, 0.3434]], "relaxed_in": "r²SCAN", "starting_structure": "a calculated one from the Materials Project"}, "ground_state": {"method": "r²SCAN", "program": "dft", "energy_above_hull_meV_per_atom": 0, "magnetic_order": "antiferromagnetic"}, "notes_on_the_results": {"notes": ["HSE06 puts the valence top at Γ, so the holes' masses may differ from these.", "The remaining notes are on the crystal's structure and ground state.", "Without a U, the gap in r²SCAN of a compound with moments on an open d shell can be several times too narrow."]}, "run_times": {"this_property": ["r²SCAN single point with band energies, 6 runs (18 atoms, 5×5×5 k-mesh, spin-polarised): from 10 s (bands at 1 k-point) to 53 s (bands at 320 k-points) on 16 vCPUs, summing to 3.0 min.", "BoltzTraP2, band interpolation and Boltzmann transport (18 atoms, 18 bands, 204 irreducible k-points): 6 s on 4 vCPUs (AMD EPYC).", "Together these used 48 vCPU-minutes."]}}